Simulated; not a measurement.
{"formula": "Ta2W5Mo5", "space_group": "C2/m", "property": "orbital make-up of the electronic states", "method": {"name": "r²SCAN, with Löwdin's projections of the states", "program": "our DFT code", "known_error": "In our tests on 61 crystals, our DFT code and VASP agreed within 0.05 eV on a centre and 1 point on a share nine times in ten, but another choice of orbitals often changes a share by 10 to 60% of itself, and typically moves a centre by 0.1 eV, or by 0.3 for an early metal's d and 0.7 for a metal's p."}, "notes": ["Our DFT code projects the states on free atoms' orbitals, made orthogonal by Löwdin's method, and our own script averages over energy, so counts and shares are approximate.", "A shell's centre is the mean energy of the middle 80% of its filled states, over all its element's atoms, and its marks are the means around their 10% and 90% points. Its count includes its share of the bonds, so a formally empty shell has one too.", "Energies are from the Fermi level, and states are counted down to −17 eV. A shell may have gaps between its marks, so its centre is a mean and needn't be a level. Weight in a distant band can pull a mark far out, and the centre too.", "Densities of states are of both spins, and are converged to about 5%, except beside narrow peaks and in dips. Those at the Fermi level are averaged over about 0.1 eV, so beside a steep edge they take in its tail.", "The rest of the states lies in shells that aren't named, such as most elements' outer s, or in no orbital, as between the atoms. Most metals' empty p shells aren't projected on, so their neighbours' counts and shares take in part of that weight.", "These states are calculated without spin–orbit coupling, which would split Ta 5d and W 5d."], "values": {"filled_shells": {"Ta 5d": {"electrons_per_atom": 4.0, "centre_eV": -2.65, "lower_mark_eV": -4.9, "upper_mark_eV": -0.9}, "W 5d": {"electrons_per_atom": 4.9, "centre_eV": -2.79, "lower_mark_eV": -4.8, "upper_mark_eV": -1.0}, "Mo 4d": {"electrons_per_atom": 5.2, "centre_eV": -2.81, "lower_mark_eV": -4.8, "upper_mark_eV": -1.1}}, "states_at_the_fermi_level_per_eV_per_atom": 0.42, "mean_states_per_eV_per_atom_in_ranges_from_the_fermi_level": {"−1.5 to 0 eV": 0.75, "−0.3 to 0 eV": 0.41, "0 to 0.3 eV": 0.4, "0 to 1.5 eV": 0.64}, "shares_at_the_fermi_level_percent": {"Mo 4d": 36, "W 5d": 33, "Ta 5d": 12, "the rest": 19}, "states_at_the_fermi_level_per_eV_per_atom_of_its_element": {"Ta 5d": 0.3, "W 5d": 0.34, "Mo 4d": 0.37}}, "structure": {"cell": {"a": 13.475, "b": 3.18, "c": 10.063, "beta": 116.5}, "sites": [["Ta", "4i", 0.4163, 0, 0.7501], ["W", "2a", 0, 0, 0], ["W", "4i", 0.0857, 0, 0.7502], ["W", "4i", 0.1674, 0, 0.503], ["Mo", "2d", 0, 0.5, 0.5], ["Mo", "4i", 0.2522, 0, 0.2502], ["Mo", "4i", 0.3332, 0, 0.0004]], "relaxed_in": "r²SCAN", "starting_structure": "a calculated one from the Alexandria database"}, "ground_state": {"method": "r²SCAN", "program": "our DFT code", "energy_above_hull_meV_per_atom": 27, "magnetic_order": "none"}, "notes_on_the_results": {"notes": ["Within 1.5 eV of the Fermi level the density of states, per eV and atom and averaged over about 0.1 eV, is highest (1.52) at the lower end of that range. Within 1.5 eV of the Fermi level it is lowest (0.39) at +0.10 eV."]}, "run_times": {"this_property": ["Our DFT code, r²SCAN single point with density of states (12 atoms, 12×12×12 k-mesh, 22×22×22 k-mesh for the density of states): 4.4 min on 16 vCPUs (AMD EPYC)."]}}